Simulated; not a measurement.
{"formula": "NaRuCl5", "space_group": "C2/c", "property": "band gap", "method": {"name": "HSE06, without phonons or spin–orbit coupling", "program": "dft", "known_error": "In our one test on a magnet of a 4d or 5d metal HSE06's gap was about 2 eV wider than the measured one, and in 44 magnetic insulators of 3d metals it missed by 0.7 eV on average."}, "notes": ["Whether the gap is direct is judged in the zone of the magnetic cell, which is twice as large as the crystal's primitive cell and folds its bands.", "The remaining notes are on the crystal's structure and ground state.", "r²SCAN+rVV10 can choose the wrong magnetic order, or give one to a crystal that really has none."], "caution": "The crystal's structure or ground state is in some doubt; see the notes after the results.", "values": {"band_gap_eV": 1.57, "gap_type": "indirect", "least_direct_gap_eV": 1.62}, "structure": {"cell": {"a": 7.433, "b": 10.572, "c": 8.471, "beta": 105.38}, "sites": [["Na", "4e", 0, 0.4001, 0.25], ["Ru", "4a", 0, 0, 0], ["Cl", "4e", 0, 0.1002, 0.25], ["Cl", "8f", 0.1292, 0.1842, 0.6225], ["Cl", "8f", 0.1993, 0.4204, 0.9716]], "relaxed_in": "r²SCAN+rVV10", "starting_structure": "a calculated one from the Alexandria database"}, "ground_state": {"method": "r²SCAN+rVV10", "program": "dft", "energy_above_hull_meV_per_atom": 50, "band_gap_eV": 0.42, "magnetic_order": "antiferromagnetic"}, "notes_on_the_results": {"notes": ["The remaining notes are on the crystal's structure and ground state.", "The crystal's relaxation moved far from the starting structure.", "The crystal's strongest bonds, judged by their lengths, formed layers before its relaxation, and now form a three-dimensional network.", "The ground state leaves out spin–orbit coupling, which is strong on Ru, and can change or remove the moments, and with them the order and any gap."]}, "run_times": {"this_property": ["HSE06 single point with band energies (28 atoms, 12 k-points, bands at 7 k-points, spin-polarised): 55 s on 32 vCPUs (Intel Xeon)."]}}